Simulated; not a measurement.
{"formula": "Ti5Fe4Cu", "space_group": "P4/mmm", "property": "plasma frequency and Fermi velocity", "method": {"name": "r²SCAN", "program": "The DFT code and BoltzTraP2 26.3.1", "known_error": "In our tests on 28 metals, its plasma frequencies missed the measured ones by 13% in the median and were mostly too high, most of all in the magnets Fe and FeSn, at 1.7 and 2.6 times the measured."}, "notes": ["BoltzTraP2 interpolated the bands from 952 irreducible k-points. The sums over the Fermi surface are at 300 K, without spin–orbit coupling. The plasma frequency is Drude's, unscreened. All electrons are taken to have one mean free path λ, which isn't calculated. Correlations that make electrons heavier are left out.", "These are the figures of the magnetic order that is given, and can change much with that order.", "The remaining notes are on the crystal's structure and ground state.", "r²SCAN puts the magnetic metals Cr, Fe and Co too low in energy beside many of their compounds, so one that has been made can seem unstable, most of all where that element is among its competing phases.", "r²SCAN can give a metal moments that are too large, or that the real one lacks, and can choose the wrong order."], "caution": "The crystal's structure or ground state is in some doubt; see the notes after the results.", "structure": {"cell": {"a": 2.975, "c": 15.047}, "sites": [["Ti", "1a", 0, 0, 0], ["Ti", "2g", 0, 0, 0.1959], ["Ti", "2g", 0, 0, 0.3916], ["Fe", "2h", 0.5, 0.5, 0.0984], ["Fe", "2h", 0.5, 0.5, 0.2974], ["Cu", "1d", 0.5, 0.5, 0.5]], "relaxed_in": "r²SCAN", "starting_structure": "a calculated one from the Alexandria database"}, "values": {"plasma_frequency_eV": 3.58, "rms_fermi_velocity_1e5_m_per_s": 3.4, "resistivity_times_mean_free_path_1e-16_ohm_m2": 14.7, "lowest_plasma_frequency_eV": 2.95, "highest_plasma_frequency_eV": 3.86, "resistivity_times_mean_free_path_along_best_axis_1e-16_ohm_m2": 12.4, "resistivity_times_mean_free_path_along_worst_axis_1e-16_ohm_m2": 23.6, "spin_polarisation_of_current_percent": 41}, "ground_state": {"method": "r²SCAN", "program": "dft", "energy_above_hull_meV_per_atom": 24, "magnetic_order": "ferrimagnetic", "kind_of_order_is_decided_in_this_method": false}, "notes_on_the_results": {"notes": ["The plasma frequency is 3.86 eV in the ab plane and 2.95 along c, with a root mean square of 3.58.", "The resistivity times λ is 12.4 × 10⁻¹⁶ Ω m² in the ab plane and 23.6 along c, with a harmonic mean of 14.7.", "The mean plasma frequency is 3.01 eV for the majority spin and 1.94 eV for the minority spin, which add in squares. In these sums the two spins have 0.27 and 0.30 states per eV and atom, with root-mean-square velocities of 4.16 and 2.54 × 10⁵ m/s. With one relaxation time, the current's spin polarisation is 41%, in favour of the majority spin.", "The remaining notes are on the crystal's structure and ground state.", "The magnetic order is undecided, since the lowest states are too close to rank with confidence."]}, "run_times": {"this_property": ["r²SCAN single point with band energies, 8 runs (10 atoms, 676 k-points, spin-polarised): from 24 s (bands at 70 k-points) to 46 s (bands at 476 k-points) on 16 vCPUs (AMD EPYC), summing to 4.5 min.", "BoltzTraP2, band interpolation and Boltzmann transport, 4 runs (10 atoms, 19 bands): from 6 s (70 irreducible k-points) to 14 s (952 irreducible k-points) on 4 vCPUs (AMD EPYC), summing to 34 s.", "Together these used 75 vCPU-minutes."]}}